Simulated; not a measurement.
{"formula": "Tl3PaPu2Te6", "space_group": "C2/m", "property": "electric field gradients and quadrupole couplings", "method": {"name": "r²SCAN+rVV10", "program": "dft", "known_error": "In our tests on 74 crystals, none a known magnet or with a U, 83 quadrupole couplings lay typically 10% from the measured ones, but small ones can be far off, and in four salts with nearly degenerate d orbitals Fe's Mössbauer splittings were mostly 1.6 to 3 times too large."}, "notes": ["The gradients are for atoms at rest. Vzz is the tensor's principal value of largest size. A site's number counts its element's sites in the structure's order.", "Spin–orbit coupling is left out, which can move the gradients at and beside Tl, Pa, Pu and Te. In our tests it moved some heavy elements' by next to nothing, and Bi's in Bi₂Se₃ by over half.", "We haven't compared a gradient at Tl1 and Tl2 with measurement, so the known error doesn't cover it.", "The gradients are those of the magnetic state, whose order, uneven filling of the orbitals or slight distortion can give a site a gradient or an asymmetry that the structure's symmetry forbids. Where it makes a site's atoms differ, the largest is given.", "The remaining notes are on the crystal's structure and ground state.", "Few compounds of Pa have been made, so a missing competing phase is likelier than usual.", "A partly filled 5f shell has several states in r²SCAN, and a calculation can end in one that is up to 0.1 eV per atom above the lowest, with another gap and another ranking of the magnetic orders. In our tests, r²SCAN's volumes for metals with moments on uranium, plutonium or americium ran from 6% too small to 15% too large.", "DFT can miss strong correlation in the 5f bands of protactinium and plutonium, so the real states at the Fermi level may be quite different.", "r²SCAN+rVV10 can give a metal moments that are too large, or that the real one lacks, and can choose the wrong order."], "caution": "Some of these results are doubtful; see the notes after them.", "values": {"sites": {"Tl1": {"Vzz_1e21_V_per_m2": 3.7, "asymmetry": 0.82}, "Tl2": {"Vzz_1e21_V_per_m2": -2.92, "asymmetry": 0.31}, "Pa": {"Vzz_1e21_V_per_m2": null}, "Pu": {"Vzz_1e21_V_per_m2": null}, "Te1": {"Vzz_1e21_V_per_m2": 4.52, "asymmetry": 0.59, "Vzz_axis": "at 61° to its shortest bond (to Pa)"}, "Te2": {"Vzz_1e21_V_per_m2": 4.4, "asymmetry": 0.63, "Vzz_axis": "at 61° to its shortest bond (to Pa)"}}}, "structure": {"cell": {"a": 7.813, "b": 13.566, "c": 8.48, "beta": 107.99}, "sites": [["Tl", "2a", 0, 0, 0], ["Tl", "4g", 0, 0.3312, 0], ["Pa", "2d", 0, 0.5, 0.5], ["Pu", "4h", 0, 0.1667, 0.5], ["Te", "4i", 0.2482, 0, 0.7216], ["Te", "8j", 0.2358, 0.3373, 0.7194]], "relaxed_in": "r²SCAN+rVV10", "starting_structure": "a calculated one from the Alexandria database"}, "ground_state": {"method": "r²SCAN+rVV10", "program": "dft", "energy_above_hull_meV_per_atom": 6, "magnetic_order": "antiferromagnetic", "kind_of_order_is_decided_in_this_method": false}, "notes_on_the_results": {"notes": ["In 10²¹ V/m², Vzz comes out as −2.18 (asymmetry 0.72) at Pa and +13.8 (asymmetry 0.25) at Pu. That isn't given as a value, since the f shell may be partly filled, and this calculation can't be relied on for which of its orbitals are filled.", "By Löwdin's projections, Te1's p orbital along the axis of Vzz holds 1.44 electrons, and the two across it 1.47 each on average; Te2's p orbital along the axis of Vzz holds 1.44 electrons, and the two across it 1.47 each on average. These counts move charge from anions to cations, so they compare only between sites with like neighbours, and to about 0.03 electron. In our tests an imbalance of under 0.2 electron followed the gradient poorly.", "At Tl1 and Tl2, a coarser mesh of k-points may change the gradient by up to a quarter, or by 0.04 × 10²¹ V/m² where it is small.", "Where the asymmetry is near 1, Vzz's sign and axis say little.", "The remaining notes are on the crystal's structure and ground state.", "The ground state's moments on protactinium and plutonium are the spins alone, without the orbital moments that spin–orbit coupling brings. The real moments on protactinium and plutonium, and their order, may be quite different, and in many such metals they vanish.", "The magnetic order is undecided, since the lowest states are too close to rank with confidence."]}, "run_times": {"this_property": ["r²SCAN+rVV10 single point with electric field gradients, 2 runs (24 atoms, spin-polarised): 29 min (147 k-points) and 71 min (240 k-points) on 32 vCPUs (Intel Xeon).", "r²SCAN+rVV10 single point (24 atoms, 120 k-points, spin-polarised): 19 min on 32 vCPUs (Intel Xeon).", "Together these used 63 vCPU-hours."]}}